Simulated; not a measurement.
{"formula": "Mo3Fe3N", "space_group": "Fd-3m", "property": "relaxed structure and formation energy", "method": {"name": "r²SCAN", "program": "dft", "known_error": "On magnetic metals in our tests, it missed measured formation enthalpies by 0.08 eV per atom and volumes by 2% on average. Its competing phases and elements may have used one too. Put on one zero, their energies agreed within 0.13 meV per atom in nine of ten, but about one magnetic run in fifty ended in another state."}, "notes": ["A learned potential took the relaxation's first steps, and DFT finished it. No distortion of lower symmetry was looked for, except any that an order of spins or orbitals brings, so the crystal may be unstable against one.", "The hull is built from a list of measured and predicted phases of these elements, in the same method. Most of those were relaxed by a learned potential and then loosely by DFT, which in a few left the potential's cell as it was.", "In our tests the cohesive energies of 22 transition metals missed by 0.4 eV per atom on average, and a compound carries its elements' errors in proportion.", "The states at the Fermi level are averaged over about 0.1 eV.", "A label such as Fe1 counts that element's sites, in the structure's order.", "The formation energy is relative to bcc Mo, ferromagnetic bcc Fe and N₂ molecules.", "Our list of phases has no other structure of this formula, so none was compared.", "r²SCAN can give a metal moments that are too large, or that the real one lacks, and can choose the wrong order.", "r²SCAN puts the magnetic metals Cr, Fe and Co too low in energy beside many of their compounds, so this crystal's energy above the hull may be too high."], "values": {"formation_energy_eV_per_atom": -0.13, "energy_above_hull_meV_per_atom": 26, "cohesive_energy_eV_per_atom": 5.23, "band_gap_eV": 0.0, "states_at_fermi_level_per_eV_per_atom": 0.78, "unenhanced_sommerfeld_coefficient_mJ_per_K2_per_mol_of_atoms": 1.83, "density_g_per_cm3": 8.99, "volume_Å3_per_atom": 12.39, "magnetic_order": "ferromagnetic", "kind_of_order_is_decided_in_this_method": true, "net_moment_μB_per_formula_unit": 8.45, "dimensions_of_bonding": 3, "is_polar": false, "nearest_neighbours_Å": {"Mo–N": 2.11, "Fe–Fe": 2.41}, "neighbours": {"Mo": "2 N at 2.11 Å (138° apart), 6 Fe (2 at 2.67, 2 at 2.82 and 2 at 2.83 Å) and 8 Mo (4 at 2.93 and 4 at 3.05 Å)", "Fe1": "6 Fe at 2.41 Å and 6 Mo at 2.83 Å [icosahedron]", "Fe2": "6 Fe (3 at 2.41 and 3 at 2.59 Å) and 6 Mo (3 at 2.67 and 3 at 2.82 Å) [icosahedron]", "N": "6 Mo at 2.11 Å [NMo₆ octahedron]"}, "lowest_mixture_of_other_formulas": [{"formula": "Fe", "share_of_atoms": 0.429}, {"formula": "Mo", "share_of_atoms": 0.309}, {"formula": "Mo5N6", "space_group": "P6_3/mcm", "share_of_atoms": 0.262, "formation_energy_eV_per_atom": -0.595, "structure_is_by_analogy": true}], "energy_above_that_mixture_meV_per_atom": 26}, "structure": {"origin_choice": 2, "cell": {"a": 11.154}, "sites": [["Mo", "48f", 0.4318, 0.125, 0.125], ["Fe", "16c", 0, 0, 0], ["Fe", "32e", 0.2069, 0.2069, 0.2069], ["N", "16d", 0.5, 0.5, 0.5]], "relaxed_in": "r²SCAN", "before_relaxation": {"source": "a calculated one from the Materials Project", "space_group": "Fd-3m", "origin_choice": 2, "cell": {"a": 11.124}, "sites": [["Mo", "48f", 0.43, 0.125, 0.125], ["Fe", "16c", 0, 0, 0], ["Fe", "32e", 0.2061, 0.2061, 0.2061], ["N", "16d", 0.5, 0.5, 0.5]]}}, "notes_on_the_results": {"notes": ["The relaxed crystal is itself among the listed phases, one from the Materials Project, and the Materials Project or the COD lists a sample in its space group."]}, "run_times": {"relaxation_and_ground_state": ["The learned potential PET-OMat, first guess at the structure, which DFT may not use (28 atoms): 7 s on 4 vCPUs (AMD EPYC).", "r²SCAN single point, 2 runs (28 atoms): 15 s (5×5×5 k-mesh, light settings) and 16 s (3×3×3 k-mesh, spin-polarised) on 4 vCPUs (AMD EPYC).", "r²SCAN single point, 13 runs (spin-polarised): from 11 s (28 atoms, 5×5×5 k-mesh, light settings) to 80 s (56 atoms, 64 k-points, light settings) on 16 vCPUs (AMD EPYC), summing to 6.5 min.", "r²SCAN relaxation, 3 runs (28 atoms, 5×5×5 k-mesh, spin-polarised): from 22 s (8 steps) to 56 s (7 steps) on 16 vCPUs (AMD EPYC), summing to 2.2 min.", "r²SCAN single point with band energies (28 atoms, 7×7×7 k-mesh, bands at 47 k-points, spin-polarised): 38 s on 16 vCPUs (AMD EPYC).", "Together these used 2.5 vCPU-hours."]}}